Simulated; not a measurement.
{"formula": "Sm2Co5Ga2", "space_group": "R-3m", "property": "surface energy and work function", "of": {"face": "(0 0 0 1)", "termination": "half a plane of Co, with Sm at 0.68 Å beneath it as cut"}, "method": {"name": "r²SCAN on a slab", "program": "our DFT code", "known_error": "In our r²SCAN tests on four faces of Fe and Ni, work functions were 0.25 to 1.0 eV too low, and Fe's mean surface energy matched measurement; other magnets' are untested."}, "notes": ["The slab was started in the crystal's magnetic order, and no other was tried at the face.", "The surface stress is rough: in our test on one face of a metal, it went from 0.8 to 1.9 N/m with the mesh and the thickness.", "The moments are sizes, for each element's outermost atoms, however deep those lie. Each is within a sphere whose radius is about 0.4 of its atom's shortest bond, so a change in that bond at the face changes the value by that alone.", "The cut leaves half of one plane on each side, and a face that ends in a whole plane can have very different values.", "The cut breaks 38.2 Sm–Co (3.05 to 3.09 Å), 12.7 Co–Co (2.46 Å) and 12.7 Sm–Sm (3.30 Å) bonds per nm², for the two new faces together.", "The slab is bare and stoichiometric. A learned potential (PET-OMat) chose its cut and starting positions, from which r²SCAN relaxed it. A reconstruction may have been missed, and no other thickness was tried.", "The remaining notes are on the crystal's structure and ground state.", "Sm is calculated as trivalent, with its 4f electrons held in the core, so their moment and levels are left out. Its PAW file is pslibrary's, regenerated with an added f projector that was set by agreement with VASP.", "r²SCAN puts the magnetic metals Cr, Fe and Co too low in energy beside many of their compounds, so one that has been made can seem unstable, most of all where that element is among its competing phases.", "r²SCAN can give a metal moments that are too large, or that the real one lacks, and can choose the wrong order."], "values": {"surface_energy_J_per_m2": 1.39, "work_function_eV": 2.49, "tensile_surface_stress_averaged_over_directions_N_per_m": 3.3, "outer_atoms_move_out_from_slab_middle_A": {"Co": -0.39}, "moment_within_spheres_of_topmost_atoms_μB": {"Co": 2.0}, "their_moment_within_spheres_in_the_crystal_μB": {"Co": 1.85}}, "structure": {"cell": {"a": 5.216, "c": 35.231}, "sites": [["Sm", "6c", 0, 0, 0.3526], ["Sm", "6c", 0, 0, 0.4505], ["Co", "3a", 0, 0, 0], ["Co", "9d", 0.5, 0, 0.5], ["Co", "18h", 0.1645, 0.8355, 0.9443], ["Ga", "6c", 0, 0, 0.1119], ["Ga", "6c", 0, 0, 0.2231]], "relaxed_in": "r²SCAN", "starting_structure": "a calculated one from the Materials Project", "slab": {"atoms": 36, "thickness_A": 11.7, "surface_cell": {"a": 5.22, "b": 9.03, "gamma": 90.0}}}, "ground_state": {"method": "r²SCAN", "program": "our DFT code", "energy_above_hull_meV_per_atom": 105, "magnetic_order_without_4f_moments": "ferrimagnetic"}, "notes_on_the_results": {"notes": ["Another cut of this face gives 1.46 J/m², as the mean of its two sides."]}, "run_times": {"this_property": ["The learned potential PET-OMat, first guess at the structure, which DFT may not use (18 atoms): 7 s on 4 vCPUs (Intel Xeon).", "The learned potential PET-OMat, screening and relaxations of candidate slabs, 4 runs (at most 96 atoms): from 36 s (1 face) to 2.7 min (13 faces) on 16 vCPUs (Intel Xeon), summing to 4.8 min.", "Our DFT code, r²SCAN relaxation in a fixed cell, 5 runs (spin-polarised, cell with vacuum): from 70 s (18 atoms, 49 k-points, 4 steps) to 17 min (54 atoms, 21 k-points, 6 steps) on 16 vCPUs, summing to 43 min.", "Our DFT code, r²SCAN single point, 9 runs (spin-polarised): from 56 s (18 atoms, 121 k-points, cell with vacuum) to 16 min (36 atoms, 396 k-points) on 16 vCPUs, summing to 71 min.", "Together these used 32 vCPU-hours.", "These runs were for 5 cuts of its faces together."]}}